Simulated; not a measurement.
{"layers_of": "NH2", "formula": "H2N", "series": "Only the coverage changes.", "face": "HfSi(210)", "about": "Part of a network of reactions for the thermal atomic layer deposition of HfSi on itself. The slab was cut from the crystal at rev-vdW-DF2's lattice (a = 6.878, b = 3.778, c = 5.234 Å), and is 6.0 Å thick, with its lowest 42% of atoms held and Si outermost. In rev-vdW-DF2 it had the lowest surface energy of 39 endings of 9 low-index faces that aren't polar, each in its smallest cell, at chemical potentials midway between those of the film's equilibria with its two neighbouring solids. In rev-vdW-DF2's tests of this slab with Cl, CO and an adatom, a finer k-mesh than the energies' moved an energy of adsorption by up to 0.004 eV (0.2%), a wider cell (where the site was the same) by 0.009 eV (0.5%), and more held layers by 0.07 eV (4.1%), where the percentages are of those energies' mean size.", "method": "Plane-wave PAW DFT in our DFT code. rev-vdW-DF2 made the structures and vibrations, from starts that learned potentials proposed, and r²SCAN+rVV10, optB88-vdW and RPBE are single points on those structures. optB88-vdW is close kin to rev-vdW-DF2, so their agreement shows little. RPBE has no dispersion, so it binds large fragments too weakly, to the slab and to each other. A star marks what is adsorbed. Energies are electronic, with no zero-point energy unless they say so. PET-MAD ran with D3 dispersion. The slab is Hf24Si24, with its lowest 20 atoms held, in a cell of 1.07 nm² by 22.5 Å, with a dipole correction. Its k-mesh is 2×2 shifted for structures and 3×3 for energies, which are extrapolated from a Gaussian smearing of 0.2 eV. Each energy had a search for lower electronic states. rev-vdW-DF2's also tested for a magnet, and the other methods have spin only where it found one. Each layer is the lowest that was found with every copy whole and touching the slab, and with no atom of the slab over about 1.8 Å from its site. It has to repeat with the cell, so an order that doesn't fit is missed. Copies may not come within bonding distance, of about 1.25 single bonds, except by metal, Si or B atoms, or as bare P. Nothing here tests a layer against breaking up, or against a compound of the film.", "known_errors": ["Against 9 binding energies of H, O and small molecules on Ru, Rh and Ir, derived from measurements, the mean absolute error was 0.33 eV (29% of the mean size) in rev-vdW-DF2, 0.49 (43%) in r²SCAN+rVV10, 0.33 (29%) in optB88-vdW and 0.29 (25%) in RPBE. In rev-vdW-DF2, all of them were too strong. RPBE's error is mostly that of NH₃ and two alkanes, which it binds too weakly or not at all. In rev-vdW-DF2, 7 differences between them of over 0.2 eV (0.61 on average) were 25% off, and 100% had the right sign. So rev-vdW-DF2 missed our pass mark (0.2 eV and 25%, with differences under 50% off and 85% right in sign). Trends between faces are barely tested. No measured case had a halogen, a precursor or a large ligand, or was on Mo or a compound.", "Against the 7 densest layers seen in vacuum on Ru and Rh, the mean absolute error was 0.10 of a layer (17% of the mean size) in rev-vdW-DF2, 0.14 (23%) in r²SCAN+rVV10, 0.10 (17%) in optB88-vdW and 0.08 (14%) in RPBE. Ours end where one more molecule binds by under 30 kT, partly at assumed temperatures, and Cl's and Br's were 56% and 31% too dense in rev-vdW-DF2, though slow sticking may limit the measured ones. Against 2 measured falls of binding with coverage on Ru, the mean absolute error was 0.18 eV (41% of the mean size) in rev-vdW-DF2, 0.15 (34%) in r²SCAN+rVV10, 0.18 (40%) in optB88-vdW and 0.07 (16%) in RPBE. So rev-vdW-DF2 met our pass mark (20% in the layers, and 0.2 eV and 50% in the falls). No measured case was of a large ligand, or on Mo or a compound.", "For 42 random fragments and faces, a search twice as long from another seed differed by 0.010 eV a copy on average over 216 counts (4% of their mean change with coverage), and 0.24 at worst, where no atom of the slab had moved by over 0.8 Å. Where one had, it was 0.037 eV a copy on average over 69 counts (11% of their mean change with coverage), and 0.23 at worst.", "In 54 random cases with no spin in the narrower cells, VASP's r²SCAN+rVV10 gave the changes in a copy's mean energy with coverage within 0.011 eV of this program's on average (2.4% of their mean size), and 0.05 eV at worst."], "search": "At each count the learned potential PET-MAD began 64 to 112 relaxations, of ordered and random arrangements and of changes to the lowest. Another learned potential also ranked the lowest, with short anneals. DFT relaxed up to 5 of each count, and a lower one may exist.", "reaction": "NH3(g) → NH2* + 0.5 H2(g)", "how_to_read": "A further copy's energy is the mean for those added since the row before. Structures have z from the clean slab's highest atom. Distances between copies leave out H. Only the last listed copy vibrates, with everything else still, and it needn't be a typical one.", "clean_face_in_rev-vdW-DF2": {"sides_Å": [[11.48, 0.0], [-4.77, 9.32]], "repeats_of_its_smallest_cell": 2, "work_function_eV": 4.4, "highest_atoms_Å": "Si 4.94 3.32 -0.71; Si 2.56 7.98 -0.71; Si -0.15 2.08 -0.71; Si -2.54 6.73 -0.71; Hf 2.24 3.33 -0.88; Hf -0.15 7.99 -0.88; Hf 7.37 4.53 -0.87; Hf 4.98 9.19 -0.87; Hf 4.35 5.90 -0.44; Hf 6.74 1.24 -0.44; Hf -0.80 4.75 -0.43; Hf 1.59 0.09 -0.43; Si 1.60 5.85 -0.01; Si 3.99 1.19 -0.01; Si 6.65 7.20 0.00; Si 9.04 2.55 0.00"}, "layers": [{"copies": 1, "per_nm²": 0.9, "each_further_copy_eV": {"rev-vdW-DF2": -0.85, "r²SCAN+rVV10": -0.86, "optB88-vdW": -0.89, "RPBE": -0.3, "range": "0.59 eV, 81% of their mean size (0.04 eV without RPBE)", "signs": "agree"}, "in_rev-vdW-DF2": {"copies_by_their_bonds": {"N to 2 Hf": 1}, "bonds_to_the_slab_Å": {"N–Hf": "2.23 to 2.35"}, "mean_bader_charge_e": -0.62, "work_function_eV": 4.15, "largest_move_of_a_slab_atom_Å": 0.26, "the_last_copy's_wavenumbers_cm-1": "221 246 425 647 652 677 1498 3321 3410", "structure_Å": "N 8.28 0.26 1.11; H 8.73 0.85 1.82; H 7.99 -0.61 1.57"}}, {"copies": 4, "per_nm²": 3.7, "each_further_copy_eV": {"rev-vdW-DF2": -0.83, "r²SCAN+rVV10": -0.84, "optB88-vdW": -0.87, "RPBE": -0.27, "range": "0.60 eV, 85% of their mean size (0.04 eV without RPBE)", "signs": "agree"}, "mean_of_all_copies_eV": {"rev-vdW-DF2": -0.83, "r²SCAN+rVV10": -0.85, "optB88-vdW": -0.88, "RPBE": -0.27}, "in_rev-vdW-DF2": {"copies_by_their_bonds": {"N to 2 Hf": 4}, "bonds_to_the_slab_Å": {"N–Hf": "2.25 to 2.33"}, "to_the_nearest_other_copy_Å": "5.15", "mean_bader_charge_e": -0.63, "work_function_eV": 3.46, "largest_move_of_a_slab_atom_Å": 0.31, "the_last_copy's_wavenumbers_cm-1": "224 248 423 634 648 671 1491 3319 3411", "structure_Å": "N 5.95 4.96 1.12; H 5.66 4.10 1.59; H 6.39 5.57 1.81; N 8.34 0.30 1.12; H 8.04 -0.56 1.59; H 8.78 0.91 1.81; N -0.64 6.59 1.12; H 0.11 6.59 1.82; H -1.51 6.85 1.59; N 1.74 1.93 1.12; H 2.50 1.93 1.82; H 0.87 2.20 1.59"}}, {"copies": 6, "per_nm²": 5.6, "each_further_copy_eV": {"rev-vdW-DF2": -0.66, "r²SCAN+rVV10": -0.67, "optB88-vdW": -0.77, "RPBE": -0.26, "range": "0.51 eV, 86% of their mean size (0.11 eV without RPBE)", "signs": "agree"}, "mean_of_all_copies_eV": {"rev-vdW-DF2": -0.78, "r²SCAN+rVV10": -0.79, "optB88-vdW": -0.84, "RPBE": -0.27}, "in_rev-vdW-DF2": {"copies_by_their_bonds": {"N to 2 Hf": 4, "N to 1 Hf": 2}, "bonds_to_the_slab_Å": {"N–Hf": "2.06 to 2.38"}, "to_the_nearest_other_copy_Å": "2.99 to 3.56", "mean_bader_charge_e": -0.61, "work_function_eV": 3.46, "largest_move_of_a_slab_atom_Å": 0.4, "the_last_copy_is_bonded": "N to 1 Hf", "the_last_copy's_wavenumbers_cm-1": "104 142 368 477 485 529 1473 3407 3500", "structure_Å": "N 1.45 0.35 1.89; H 0.80 -0.13 2.51; H 2.11 0.88 2.46; N 3.62 4.43 1.20; H 3.04 4.80 1.97; H 4.29 3.77 1.61; N 8.91 4.86 1.11; H 8.81 4.12 1.81; H 8.75 5.77 1.57; N 0.71 3.74 1.16; H 1.03 4.33 1.93; H 0.45 2.83 1.56; N 4.47 7.81 1.08; H 3.58 8.11 1.50; H 5.19 7.79 1.81; N 6.82 0.97 1.91; H 7.63 1.15 2.50; H 6.04 0.67 2.49"}}, {"copies": 8, "per_nm²": 7.5, "each_further_copy_eV": {"rev-vdW-DF2": -0.5, "r²SCAN+rVV10": -0.53, "optB88-vdW": -0.56, "RPBE": 0.23, "range": "0.79 eV, 174% of their mean size (0.06 eV without RPBE)", "signs": "differ, but only by RPBE's"}, "mean_of_all_copies_eV": {"rev-vdW-DF2": -0.71, "r²SCAN+rVV10": -0.72, "optB88-vdW": -0.77, "RPBE": -0.15}, "in_rev-vdW-DF2": {"copies_by_their_bonds": {"N to 2 Hf": 7, "N to 1 Hf": 1}, "bonds_to_the_slab_Å": {"N–Hf": "2.11 to 2.40"}, "to_the_nearest_other_copy_Å": "2.89 to 3.47", "mean_bader_charge_e": -0.63, "work_function_eV": 3.11, "largest_move_of_a_slab_atom_Å": 0.44, "the_last_copy_is_bonded": "N to 2 Hf", "the_last_copy's_wavenumbers_cm-1": "243 373 417 536 587 727 1486 3325 3419", "structure_Å": "N 9.09 4.98 1.20; H 9.11 4.31 1.98; H 8.81 5.89 1.60; N 3.57 4.47 1.23; H 3.02 4.89 1.99; H 4.14 3.74 1.65; N 4.44 7.68 1.15; H 3.59 8.12 1.54; H 5.12 7.57 1.91; N 6.75 0.29 1.82; H 6.34 -0.63 2.01; H 6.90 0.77 2.71; N -1.50 8.46 1.06; H -1.77 7.58 1.52; H -1.08 9.07 1.77; N 0.71 3.82 1.19; H 1.00 4.44 1.95; H 0.39 2.95 1.63; N 11.47 0.27 1.20; H 11.45 -0.42 1.96; H 11.21 1.17 1.61; N 6.87 3.13 1.24; H 5.98 3.38 1.68; H 7.56 3.04 2.00"}}, {"copies": 10, "per_nm²": 9.4, "mean_of_all_copies_eV": {"rev-vdW-DF2": -0.58, "r²SCAN+rVV10": -0.58, "optB88-vdW": -0.64, "RPBE": 0.0}, "in_rev-vdW-DF2": {"copies_by_their_bonds": {"N to 2 Hf": 8, "N to 1 Hf": 1, "N to 1 Hf and 1 Si": 1}, "bonds_to_the_slab_Å": {"N–Hf": "2.21 to 2.39", "N–Si": "1.82"}, "to_the_nearest_other_copy_Å": "2.80 to 3.10", "mean_bader_charge_e": -0.64, "work_function_eV": 2.84, "largest_move_of_a_slab_atom_Å": 0.97, "the_last_copy_is_bonded": "N to 2 Hf", "the_last_copy's_wavenumbers_cm-1": "254 354 435 522 601 703 1486 3328 3435", "structure_Å": "N 9.02 4.97 1.19; H 9.02 4.29 1.97; H 8.67 5.85 1.57; N 3.60 4.62 1.49; H 3.14 5.19 2.21; H 4.28 4.04 2.00; N 4.41 7.64 1.13; H 3.52 7.98 1.53; H 5.06 7.52 1.91; N 6.97 0.30 1.83; H 6.22 0.59 2.46; H 7.85 0.48 2.34; N 2.08 1.78 1.58; H 1.34 1.87 2.28; H 2.95 1.60 2.10; N -1.61 8.38 1.18; H -1.86 7.47 1.58; H -1.13 8.91 1.91; N 0.54 4.13 1.45; H 0.82 4.82 2.16; H 0.09 3.37 1.98; N 0.93 7.13 1.17; H 0.32 6.70 1.87; H 1.50 7.92 1.59; N 11.26 0.23 1.20; H 11.25 -0.46 1.96; H 11.03 1.14 1.63; N 6.79 3.17 1.15; H 5.84 3.25 1.51; H 7.41 3.07 1.96"}}, {"copies": 12, "per_nm²": 11.2, "mean_of_all_copies_eV": {"rev-vdW-DF2": -0.45, "r²SCAN+rVV10": -0.46, "optB88-vdW": -0.51, "RPBE": 0.11}, "in_rev-vdW-DF2": {"copies_by_their_bonds": {"N to 2 Hf": 4, "N to 1 Hf": 4, "N to 1 Si": 2, "N to 1 Hf and 1 Si": 2}, "bonds_to_the_slab_Å": {"N–Hf": "2.12 to 2.37", "N–Si": "1.80 to 1.83"}, "to_the_nearest_other_copy_Å": "2.80 to 3.06", "mean_bader_charge_e": -0.65, "work_function_eV": 2.9, "largest_move_of_a_slab_atom_Å": 0.46, "the_last_copy_is_bonded": "N to 1 Hf", "the_last_copy's_wavenumbers_cm-1": "224 236 474 575 637 777 1505 3249 3379", "structure_Å": "N 6.98 3.16 1.10; H 6.10 3.47 1.56; H 7.70 3.15 1.83; N -1.27 8.38 1.06; H -1.51 7.49 1.50; H -0.82 8.96 1.78; N 1.12 0.38 1.92; H 1.72 0.12 2.70; H 0.16 0.37 2.26; N 1.12 3.73 1.06; H 0.88 2.83 1.50; H 1.57 4.31 1.78; N 1.63 6.63 1.85; H 2.34 6.15 2.40; H 0.70 6.54 2.27; N 7.11 6.02 1.14; H 7.89 6.23 1.77; H 6.28 5.70 1.66; N 9.50 1.36 1.14; H 10.28 1.57 1.77; H 8.67 1.04 1.66; N -1.27 5.04 1.92; H -2.23 5.03 2.26; H -0.67 4.78 2.70; N 4.59 7.82 1.10; H 3.72 8.13 1.56; H 5.31 7.81 1.83; N 4.01 1.98 1.85; H 4.72 1.49 2.40; H 3.08 1.89 2.27; N 4.36 5.10 1.72; H 4.18 4.11 1.93; H 4.35 5.63 2.61; N 1.97 9.76 1.73; H 1.80 8.77 1.93; H 1.97 10.29 2.61"}}, {"copies": 14, "per_nm²": 13.1, "mean_of_all_copies_eV": {"rev-vdW-DF2": -0.28, "r²SCAN+rVV10": -0.29, "optB88-vdW": -0.33, "RPBE": 0.32}, "in_rev-vdW-DF2": {"copies_by_their_bonds": {"N to 1 Hf and 1 Si": 4, "N to 1 Hf": 4, "N to 2 Hf": 4, "N to 1 Si": 2}, "bonds_to_the_slab_Å": {"N–Hf": "2.16 to 2.38", "N–Si": "1.76 to 1.87"}, "to_the_nearest_other_copy_Å": "2.61 to 2.88", "mean_bader_charge_e": -0.67, "work_function_eV": 2.79, "largest_move_of_a_slab_atom_Å": 0.85, "the_last_copy_is_bonded": "N to 1 Hf", "the_last_copy's_wavenumbers_cm-1": "178 265 395 416 607 678 1495 3363 3430", "structure_Å": "N 4.89 1.52 1.41; H 4.78 0.81 2.14; H 4.90 2.46 1.82; N 2.34 -0.21 1.86; H 3.30 -0.37 2.16; H 1.82 0.15 2.67; N 0.07 4.99 1.59; H 0.73 4.33 2.02; H -0.56 5.37 2.30; N 2.62 5.73 1.29; H 2.52 4.73 1.58; H 2.89 6.28 2.12; N 5.02 4.84 1.83; H 5.43 5.47 2.53; H 4.24 4.39 2.33; N -0.18 0.30 1.09; H -0.42 1.22 1.48; H -0.21 -0.37 1.86; N 9.65 2.56 1.84; H 9.35 1.83 2.48; H 10.47 3.07 2.17; N 7.00 3.25 1.01; H 6.15 3.82 1.40; H 7.68 3.21 1.77; N 0.54 7.73 1.36; H -0.20 7.56 2.04; H 1.27 8.38 1.74; N 7.29 0.46 1.97; H 8.24 0.21 2.25; H 6.88 0.94 2.78; N -2.51 5.11 0.91; H -2.51 6.05 1.32; H -2.49 4.44 1.69; N 7.08 7.01 1.88; H 7.16 6.07 2.27; H 7.92 7.56 2.15; N 4.46 7.76 1.09; H 3.55 8.01 1.47; H 5.13 7.66 1.87; N 2.06 2.91 1.34; H 2.79 2.42 1.88; H 1.19 2.48 1.67"}}, {"copies": 15, "per_nm²": 14.0, "mean_of_all_copies_eV": {"rev-vdW-DF2": -0.17, "r²SCAN+rVV10": -0.18, "optB88-vdW": -0.21, "RPBE": 0.46}, "in_rev-vdW-DF2": {"copies_by_their_bonds": {"N to 2 Hf": 8, "N to 1 Si": 4, "N to 1 Hf": 3}, "bonds_to_the_slab_Å": {"N–Hf": "2.15 to 2.36", "N–Si": "1.79 to 1.84"}, "to_the_nearest_other_copy_Å": "2.61 to 2.77", "mean_bader_charge_e": -0.63, "work_function_eV": 3.01, "largest_move_of_a_slab_atom_Å": 0.43, "the_last_copy_is_bonded": "N to 1 Hf", "the_last_copy's_wavenumbers_cm-1": "256 342 363 539 608 661 1482 3339 3459", "structure_Å": "N 3.76 9.27 1.00; H 4.18 9.73 1.82; H 3.34 8.41 1.35; N 1.81 6.50 1.80; H 1.16 6.09 2.47; H 2.81 6.59 2.15; N 6.16 4.63 0.96; H 6.58 5.14 1.75; H 5.80 3.75 1.33; N 3.41 4.31 1.03; H 2.88 4.76 1.79; H 3.98 3.60 1.48; N 11.27 0.33 0.96; H 11.25 -0.39 1.69; H 10.89 1.18 1.43; N 0.95 9.07 1.01; H 0.35 9.51 1.72; H 1.44 8.30 1.50; N 8.90 4.89 0.98; H 8.77 4.17 1.69; H 8.54 5.75 1.43; N 0.68 3.87 1.06; H 0.49 2.91 1.37; H 1.14 4.33 1.84; N 6.93 2.06 1.96; H 6.99 1.37 2.72; H 7.19 2.97 2.32; N -0.78 6.89 0.99; H -1.70 7.12 1.36; H -0.13 7.06 1.77; N 9.80 2.44 1.81; H 10.31 3.22 2.21; H 8.96 2.23 2.37; N 4.21 1.79 1.88; H 3.40 2.01 2.46; H 5.14 2.10 2.20; N 2.23 -0.02 1.80; H 1.64 0.40 2.52; H 3.18 -0.07 2.17; N 7.35 7.05 1.74; H 8.01 7.79 2.04; H 6.56 6.93 2.37; N 4.48 6.66 1.95; H 4.72 5.97 2.67; H 4.79 7.57 2.27"}}, {"copies": 16, "per_nm²": 15.0, "each_further_copy_eV": {"rev-vdW-DF2": 0.73, "r²SCAN+rVV10": 0.69, "optB88-vdW": 0.71, "RPBE": 1.52, "range": "0.83 eV, 91% of their mean size (0.04 eV without RPBE)", "signs": "agree"}, "mean_of_all_copies_eV": {"rev-vdW-DF2": -0.11, "r²SCAN+rVV10": -0.12, "optB88-vdW": -0.15, "RPBE": 0.52}, "in_rev-vdW-DF2": {"copies_by_their_bonds": {"N to 2 Hf": 8, "N to 1 Si": 4, "N to 1 Hf": 4}, "bonds_to_the_slab_Å": {"N–Hf": "2.20 to 2.27", "N–Si": "1.80"}, "to_the_nearest_other_copy_Å": "2.70 to 2.73", "mean_bader_charge_e": -0.62, "work_function_eV": 3.15, "largest_move_of_a_slab_atom_Å": 0.4, "the_last_copy_is_bonded": "N to 2 Hf", "the_last_copy's_wavenumbers_cm-1": "338 415 466 645 736 807 1521 3343 3457", "structure_Å": "N 1.54 2.31 0.97; H 0.60 2.47 1.33; H 2.18 2.36 1.77; N 11.23 0.17 1.00; H 11.20 -0.55 1.72; H 10.84 1.03 1.46; N 0.96 9.02 1.00; H 1.42 8.21 1.46; H 0.36 9.42 1.72; N 8.84 4.83 1.00; H 8.81 4.11 1.72; H 8.45 5.68 1.46; N 3.34 4.36 1.00; H 3.81 3.55 1.46; H 2.74 4.76 1.72; N 9.76 2.32 1.76; H 8.94 2.18 2.35; H 10.39 3.09 2.09; N 1.84 6.57 1.76; H 1.25 5.99 2.35; H 2.84 6.64 2.08; N 6.93 2.00 1.93; H 7.06 1.31 2.68; H 7.17 2.92 2.29; N -0.07 4.47 1.93; H -0.54 4.97 2.68; H 0.82 4.12 2.28; N 3.74 9.22 0.97; H 4.15 9.71 1.77; H 3.31 8.37 1.33; N 6.12 4.56 0.97; H 6.53 5.05 1.77; H 5.70 3.71 1.33; N 4.54 6.65 1.93; H 4.68 5.97 2.68; H 4.79 7.58 2.29; N 2.32 -0.19 1.93; H 1.84 0.32 2.68; H 3.21 -0.54 2.28; N 4.23 1.92 1.76; H 3.64 1.34 2.35; H 5.23 1.98 2.08; N 7.37 6.98 1.76; H 8.01 7.74 2.09; H 6.55 6.84 2.35; N -0.85 6.97 0.97; H -0.21 7.01 1.77; H -1.78 7.13 1.33"}}], "denser_layers": "With 17 copies PET-MAD's relaxations left no such layer: two copies came within bonding distance (32 starts). DFT didn't try that count. So the last row is where the search ended, and a real layer may saturate before or after it.", "unevenness": "In rev-vdW-DF2 these counts lie above patches of a thinner and a denser layer: 15 (0.31 eV a cell). Either the copies gather into islands, or the denser layer rebuilds the face, or the cell or the search missed a lower arrangement.", "lower_structures": ["In rev-vdW-DF2, with 14 in the cell, a start in which two copies came within bonding distance ended 0.47 eV a cell lower, so that layer is at best metastable."], "whether_the_methods_agree_on_further_copies": {"margin_eV": 0.05, "on_each_member's_sign": {"agree": 4, "disagree": 1}, "on_each_pair's_order": {"agree": 7, "disagree": 0, "too_close_to_tell": 3}}, "doubts": ["Some of these results are doubtful; see the notes after them."], "notes_on_the_results": {"doubts": ["With 10, 14 in the cell, atoms of the slab move by up to 1.0 Å, which the listed structures don't show. So those energies include a lifting of atoms or a rebuilding of the face, which wasn't searched for itself. They can lie several eV a cell above the lowest, so no further copy's energy is listed between such a row and the next."]}, "run_times": ["a search for a fragment's layers with the learned potential PET-MAD (102 atoms): 3,324 s on 16 vCPUs (Intel Xeon).", "anneals by molecular dynamics, and relaxations with a learned potential, and not DFT, 9 runs (51 to 96 atoms): 74 to 148 s each on one shared H100.", "relaxations with a learned potential, and not DFT, 9 runs (51 to 96 atoms): 1 to 3 s each on one shared H100.", "rev-vdW-DF2 relaxation of a slab in our DFT code, 38 runs (48 to 96 atoms): 30 to 382 s each on 16 vCPUs (AMD EPYC, Intel Xeon).", "rev-vdW-DF2 single point on a slab in our DFT code, with a search for lower electronic states, 11 runs (48 to 96 atoms): 25 to 1,657 s each on 16 vCPUs (AMD EPYC, Intel Xeon).", "r²SCAN+rVV10 single point on a slab in our DFT code, with a search for lower electronic states, 10 runs (48 to 96 atoms): 83 to 335 s each on 16 vCPUs (AMD EPYC, Intel Xeon).", "optB88-vdW single point on a slab in our DFT code, with a search for lower electronic states, 10 runs (48 to 96 atoms): 42 to 442 s each on 16 vCPUs (AMD EPYC, Intel Xeon).", "RPBE single point on a slab in our DFT code, with a search for lower electronic states, 10 runs (48 to 96 atoms): 24 to 119 s each on 16 vCPUs (AMD EPYC, Intel Xeon).", "rev-vdW-DF2 force constants of an adsorbate by finite differences in our DFT code, 9 runs (51 to 96 atoms): 164 to 728 s each on 16 vCPUs (AMD EPYC, Intel Xeon)."]}